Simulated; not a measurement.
{"formula": "Ni2VSe4", "space_group": "C2/m", "property": "electric field gradients and quadrupole couplings", "method": {"name": "r²SCAN", "program": "our DFT code", "known_error": "In our tests on 74 crystals, none a known magnet or with a U, 83 quadrupole couplings lay typically 10% from the measured ones, but small ones can be far off, and in four salts with nearly degenerate d orbitals Fe's Mössbauer splittings were mostly 1.6 to 3 times too large."}, "notes": ["The gradients are for atoms at rest. Vzz is the tensor's principal value of largest size. A coupling is the size of eQVzz/h, for the isotope's tabulated quadrupole moment Q (Stone, IAEA, INDC(NDS)-0833, 2021). A site's number counts its element's sites in the structure's order.", "The gradient at Ni is less sure than the known error says. In our repeats of gradients over 0.3 × 10²¹ V/m² that passed our other checks, our DFT code's and VASP's sizes differed by over a quarter at 17 of 48 sites of Ni and 12 of 44 of Ir, against 4% of all others.", "The gradients are those of the magnetic state, whose order, uneven filling of the orbitals or slight distortion can give a site a gradient or an asymmetry that the structure's symmetry forbids. Where it makes a site's atoms differ, the largest is given. An NQR line leaves out the hyperfine field of that order, which would split it.", "The remaining notes are on the crystal's structure and ground state.", "Without a U, r²SCAN can turn an insulating sulfide or selenide with moments into a metal, as r²SCAN did GaV₄S₈ in our tests, though most such metals had no gap in HSE06 either.", "r²SCAN can give a metal moments that are too large, or that the real one lacks, and can choose the wrong order."], "caution": "Some of these results are doubtful; see the notes after them.", "structure": {"cell": {"a": 12.76, "b": 3.533, "c": 6.365, "beta": 118.8}, "sites": [["Ni", "4i", 0.2582, 0, 0.2825], ["V", "2a", 0, 0, 0], ["Se", "4i", 0.124, 0, 0.4532], ["Se", "4i", 0.3661, 0, 0.0316]], "relaxed_in": "r²SCAN", "starting_structure": "a calculated one from the Alexandria database"}, "values": {"sites": {"Ni": {"Vzz_1e21_V_per_m2": -1.01, "asymmetry": 0.3, "isotope": "61Ni", "quadrupole_coupling_size_MHz": 3.97, "highest_NQR_line_MHz": 2.01}, "V": {"Vzz_1e21_V_per_m2": -4.13, "asymmetry": 0.51, "Vzz_axis": "along c", "isotope": "51V", "quadrupole_coupling_size_MHz": 5.2, "highest_NQR_line_MHz": 1.08}, "Se1": {"Vzz_1e21_V_per_m2": -6.24, "asymmetry": 0.63}, "Se2": {"Vzz_1e21_V_per_m2": -2.39, "asymmetry": 0.73}}}, "ground_state": {"method": "r²SCAN", "program": "our DFT code", "energy_above_hull_meV_per_atom": 41, "magnetic_order": "antiferromagnetic"}, "notes_on_the_results": {"notes": ["By Löwdin's projections, V's d orbitals hold 3.79 electrons, and dxy + dx²−y² − (dxz + dyz)/2 − dz² is −0.26, with z along the axis of Vzz. These counts move charge from anions to cations, so they compare only between sites with like neighbours, and to about 0.03 electron. A positive imbalance makes Vzz more positive, but uneven p orbitals, which aren't counted, often outweigh it.", "At Ni, Se1 and Se2, a coarser mesh of k-points may change the gradient by up to a quarter, or by 0.04 × 10²¹ V/m² where it is small."]}, "run_times": {"this_property": ["Our DFT code, r²SCAN single point with electric field gradients, 2 runs (14 atoms, spin-polarised): 50 s (384 k-points) and 2.9 min (756 k-points) on 16 vCPUs (AMD EPYC).", "Our DFT code, r²SCAN single point (14 atoms, 384 k-points, spin-polarised): 56 s on 16 vCPUs (AMD EPYC).", "Together these used 75 vCPU-minutes."]}}